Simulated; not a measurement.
{"formula": "Bi4GeS7", "space_group": "Cm", "property": "Seebeck coefficient against doping and temperature", "of": {"carriers": "electrons"}, "method": {"name": "Boltzmann equation at a constant relaxation time, on HSE06's bands with spin–orbit coupling, as our own script fitted them to its levels and r²SCAN's", "program": "The DFT code and BoltzTraP2 26.3.1", "known_error": "In our tests on 16 doped crystals with gaps under 1 eV in r²SCAN, it missed 66 measured coefficients by 20 μV/K in the median, and nine in ten by under 70. Our checks add no k-points between the lines that a note describes, so a value can occasionally be off by several times what they show, above all where many bands cross near an edge, as in a supercell."}, "notes": ["The undoped values hang on the gap, and the coefficient above all on the assumption that electrons and holes have the same relaxation time. At 300 K they hold only for a perfect crystal, since a real one's defects can outnumber so few carriers.", "Each mass is that of one parabolic band with as many electrons and the same conductivity or Seebeck coefficient. Those are of the electrons alone, and count the undoped crystal's own among them.", "The values without an axis are for grains of all orientations side by side. In so low a symmetry the axes are the conductivity's principal ones, which are found anew at each doping and temperature.", "While one sign of carrier conducts, the coefficient depends on how the relaxation time changes with energy, and not on its length. The second set of values has scattering in proportion to the density of states, which in doped crystals missed measurements by more, nearly always falling short, and sometimes had the wrong sign.", "The highest power factor is sought among the dopings of 10¹⁷ to 10²¹ per cm³ that give the coefficient the carriers' own sign, and leave the Fermi level within 0.5 eV of the gap.", "Doping only moves the Fermi level in the static crystal's bands, which is crude at 10²¹ per cm³. Phonon drag and polarons are left out, and whether the crystal can be so doped or so heated isn't calculated.", "The remaining notes are on the crystal's structure and ground state.", "The ground state's two gaps alone don't show whether spin–orbit coupling has inverted the bands.", "Without spin–orbit coupling, the gap in r²SCAN+rVV10 of a compound of Pb, Bi or Po can be far wider than the real one, as it is in PbTe and Bi₂Te₃.", "With spin–orbit coupling a gap in r²SCAN+rVV10 is usually too narrow, unless the bands are inverted, so it needn't be nearer the real one than the gap without."], "caution": "Some of these results are doubtful; see the notes after them.", "structure": {"cell": {"a": 12.954, "b": 3.948, "c": 11.982, "beta": 105.05}, "sites": [["Bi", "2a", 0, 0, 0], ["Bi", "2a", 0.1419, 0, 0.426], ["Bi", "2a", 0.3061, 0, 0.1527], ["Bi", "2a", 0.6611, 0, 0.7484], ["Ge", "2a", 0.8962, 0, 0.5712], ["S", "2a", 0.0243, 0, 0.7722], ["S", "2a", 0.2789, 0, 0.6389], ["S", "2a", 0.3456, 0, 0.9436], ["S", "2a", 0.5272, 0, 0.5316], ["S", "2a", 0.662, 0, 0.0276], ["S", "2a", 0.7525, 0, 0.3532], ["S", "2a", 0.9615, 0, 0.2131]], "relaxed_in": "r²SCAN+rVV10", "starting_structure": "a calculated one from the Alexandria database"}, "values": {"net_doping_per_cm3": [1e+18, 1e+19, 1e+20, 1e+21], "seebeck_coefficient_microvolt_per_K": {"300 K": [-331, -153, -47, null], "600 K": [-406, -239, -89, null], "900 K": [-227, -271, -129, null]}, "seebeck_coefficient_with_scattering_by_density_of_states_microvolt_per_K": {"300 K": [-276, -102, -17, null], "600 K": [-359, -175, -39, null], "900 K": [-302, -219, -64, null]}, "seebeck_coefficient_by_axis_microvolt_per_K": {"best conducting": {"300 K": [-334, -156, -50, null], "600 K": [-416, -245, -94, null], "900 K": [-269, -282, -133, null]}, "second": {"300 K": [-330, -151, -43, null], "600 K": [-401, -235, -82, null], "900 K": [-216, -263, -120, null]}, "third": {"300 K": [-318, -140, -22, null], "600 K": [-348, -210, -67, null], "900 K": [23, -207, -133, null]}}, "conductivity_over_relaxation_time_1e18_per_ohm_m_s": {"300 K": [0.11, 1.1, 7.6, null], "600 K": [0.1, 0.93, 7.2, null], "900 K": [0.34, 0.87, 6.5, null]}, "conductivity_over_relaxation_time_by_axis_1e18_per_ohm_m_s": {"best conducting": {"300 K": [0.19, 1.8, 14, null], "600 K": [0.18, 1.6, 13, null], "900 K": [0.59, 1.6, 12, null]}, "second": {"300 K": [0.12, 1.2, 7.9, null], "600 K": [0.11, 0.98, 7.3, null], "900 K": [0.36, 0.91, 6.5, null]}, "third": {"300 K": [0.026, 0.23, 1.0, null], "600 K": [0.021, 0.18, 0.98, null], "900 K": [0.083, 0.16, 0.94, null]}}, "undoped_seebeck_coefficient_microvolt_per_K": {"300 K": -475, "600 K": -257, "900 K": -193}, "undoped_seebeck_coefficient_with_scattering_by_density_of_states_microvolt_per_K": {"300 K": -932, "600 K": -468, "900 K": -312}, "undoped_seebeck_coefficient_by_axis_microvolt_per_K": {"best conducting": {"300 K": -566, "600 K": -320, "900 K": -244}, "second": {"300 K": -423, "600 K": -240, "900 K": -181}, "third": {"300 K": -170, "600 K": 47, "900 K": 88}}, "undoped_conductivity_over_relaxation_time_1e18_per_ohm_m_s": {"300 K": 4.8e-05, "600 K": 0.03, "900 K": 0.31}, "undoped_conductivity_over_relaxation_time_by_axis_1e18_per_ohm_m_s": {"best conducting": {"300 K": 7.7e-05, "600 K": 0.049, "900 K": 0.52}, "second": {"300 K": 5.4e-05, "600 K": 0.033, "900 K": 0.33}, "third": {"300 K": 1.4e-05, "600 K": 0.0082, "900 K": 0.081}}, "undoped_carriers_of_each_sign_per_cm3": {"300 K": 320000000000000.0, "600 K": 2.4e+17, "900 K": 3e+18}, "fermi_level_above_the_conduction_band_bottom_eV": {"300 K": [-0.03, 0.04, 0.21, null], "600 K": [-0.13, 0.0, 0.2, null], "900 K": [-0.15, -0.06, 0.17, null]}, "conductivity_mass_in_electron_masses": {"300 K": [0.25, 0.27, 0.37, null], "600 K": [0.29, 0.3, 0.39, null], "900 K": [0.35, 0.36, 0.44, null]}, "seebeck_mass_in_electron_masses": {"300 K": [0.28, 0.29, 0.34, null], "600 K": [0.3, 0.31, 0.34, null], "900 K": [0.33, 0.33, 0.36, null]}, "highest_power_factor_over_relaxation_time_1e10_W_per_m_K2_s": {"300 K": 2.5, "600 K": 6.6, "900 K": null}, "doping_at_that_power_factor_per_cm3": {"300 K": 1e+19, "600 K": 4e+19, "900 K": null}, "seebeck_coefficient_at_that_power_factor_microvolt_per_K": {"300 K": -136, "600 K": -145, "900 K": null}, "with_a_coefficient_of_at_least_100_microvolt_per_K": {"highest_power_factor_over_relaxation_time_1e10_W_per_m_K2_s": {"900 K": 11}, "doping_at_that_power_factor_per_cm3": {"900 K": 7e+19}, "seebeck_coefficient_at_that_power_factor_microvolt_per_K": {"900 K": -150}}, "gap_of_these_bands_eV": 0.56}, "ground_state": {"method": "r²SCAN+rVV10", "program": "dft", "energy_above_hull_meV_per_atom": 49, "magnetic_order": "none"}, "notes_on_the_results": {"notes": ["The bands are r²SCAN's, corrected by a fit to HSE06's own levels at 39 k-points. Near the edges the fit misses a point that is left out of it by about 6 meV, on average.", "The bands have a gap of 0.56 eV, against a gap of 0.34 eV in r²SCAN with spin–orbit coupling.", "Within 0.3 eV of their bottom, the conduction bands have minima at a point near k = (1, 0, −0.33) (2 valleys, in one spin–orbit branch). Here k is in the reciprocal axes of the conventional cell. Valleys with a barrier of under 15 meV between them count as one. Where the coupling parts the spins, a valley that is named for a point may lie beside it. Where two bands cross, the interpolation can make the crossing look like a valley.", "The sums count the calculated bands' states within 1.2 eV of the band edges, with BoltzTraP2's limit on the Fermi function's argument (fd._FD_XMAX) set to 60. For the second set, our script finds the mean squared velocity at each energy in bins of 0.005 meV, on up to eight randomly shifted k-meshes.", "BoltzTraP2 interpolated the bands from 1,700 k-points that symmetry leaves distinct, and misses further points near the edges by about 1 meV. The crystal's lattice planes lie up to 11.6 Å apart, so each k-point near a band edge was put on a line of 16 across the zone, at right angles to those planes. As a check, the sums were repeated with lines of half as many, and with a Fourier series that is smoother from one line to the next, each time with other random shifts. That changes the given tables of Seebeck coefficients and conductivities by 3% or less, with a coefficient's size taken as at least 86 μV/K and at most 500. Any that it changes by over 5%, or doesn't give, is null, as is an axis's coefficient wherever its conductivity is. So is any mass or power factor that rests on one, or itself changes by over 10%, or whose best doping isn't settled.", "The undoped crystal's own electrons and holes change the coefficient by 10 μV/K or more up to 10¹⁸ per cm³ at 600 K and up to 10¹⁹ at 900 K, and the second set's often at heavier doping and lower temperature too. Those values hang on the gap, and on giving electrons and holes the same relaxation time.", "A null Seebeck coefficient at one doping is where the Fermi level would lie over 0.5 eV beyond the gap, which wasn't calculated.", "The remaining notes are on the crystal's structure and ground state.", "The crystal's relaxation moved far from the starting structure.", "The crystal's strongest bonds, judged by their lengths, formed layers before its relaxation, and now form a three-dimensional network."]}, "run_times": {"this_property": ["r²SCAN single point, 2 runs (12 atoms): 11 s (36 k-points) and 24 s (150 k-points) on 4 vCPUs (AMD EPYC).", "r²SCAN single point with band energies (12 atoms, 36 k-points, bands at 100 k-points): 16 s on 16 vCPUs (AMD EPYC).", "r²SCAN single point with band energies, 2 runs (12 atoms, 36 k-points): 20 s (bands at 40 k-points) and 24 s (bands at 47 k-points) on 4 vCPUs (AMD EPYC).", "r²SCAN+SOC single point with band energies, 10 runs (12 atoms, 36 k-points): from 12 s (bands at 3 k-points) to 62 s (bands at 95 k-points) on 16 vCPUs (AMD EPYC), summing to 5.8 min.", "Gaussian-process model of a hybrid's correction to the bands, 3 runs: 2 to 3 s each on 4 vCPUs (AMD EPYC), summing to 8 s.", "HSE06+SOC single point with band energies, 3 runs (12 atoms, 25 k-points, light settings): from 3.2 min to 3.3 min (both of those: bands at 9 k-points) on 16 vCPUs (AMD EPYC), summing to 9.8 min.", "r²SCAN+SOC single point with band energies, 11 runs (12 atoms, 36 k-points): from 97 s to 3.4 min (both of those: bands at 113 k-points) on 16 vCPUs (Intel Xeon), summing to 26 min.", "BoltzTraP2, band interpolation and Boltzmann transport, 3 runs (12 atoms, 14 bands): from 55 s to 1.9 min (both of those: 1,700 irreducible k-points) on 4 vCPUs, summing to 3.9 min.", "BoltzTraP2, band interpolation and search for valleys (12 atoms, 14 bands, 464 irreducible k-points): 19 s on 4 vCPUs (AMD EPYC).", "Together these used 11 vCPU-hours."]}}